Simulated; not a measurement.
{"material": "amorphous SiO₂/largely crystalline HfO₂ with an oxide layer of 75% Pa and 25% Nb", "family": "dipole layers between amorphous silica and largely crystalline hafnia", "design": {"dopant": "Nb", "codopant": "Pa", "share": 75}, "added_cations_1e14_per_cm2": {"Nb": 1.81, "Pa": 5.44}, "method": "Learned potentials made this structure. NEP89 quenched the two films, and PET-MAD relaxed them, and then, with every mass set to 25 u, melted the middle of the stack at 5000 K, held it at 3200 K for 4.5 ps, cooled it to 1400 K in 9 ps and then to 100 K, and relaxed it. r²SCAN at 500 eV (PAW, Γ point, dipole correction) then relaxed it for up to 12 steps, towards 0.12 eV/Å. Atoms tagged 0 stayed where the potentials put them, and those tagged 2 moved as one body. The undoped stacks' and crystalline oxides' values were calculated beforehand in the DFT code, with the same PAW files. A threshold shift is the vacuum step of a blank, which is the same stack with a layer of HfO₂, less this stack's.", "check_against_measurements": "This method missed its check: for six elements, differences between mean shifts were 0.32 V off, where 0.25 was allowed and predicting no change gives 0.44. That supports a large change's direction, and not its size. The other quantities are unchecked. No measured shift was compared for Nb. No measured shift was compared for Pa.", "limits": "There is no silicon channel, gate metal or fixed charge, and the layer was put at the interface by hand. The potentials have no explicit long-range electrostatics. PET-MAD's energies favour large dipoles more than r²SCAN's do, so it probably exaggerates differences between layers. The slab's free faces can set its gap. The melt's height is fixed by an assumed volume for each oxide, which the added thickness mostly repeats.", "note": "This is one small glass. Its step scatters from glass to glass by 0.6 to 1.2 V, depending on the layer, so only the mean of many is a prediction. A state's shares are as the DFT code divides it among the atoms, and another division would give other shares.", "zero_of_the_shifts": "The blank only adds HfO₂ to HfO₂, which should shift nothing, yet its vacuum step lies 0.26 ± 0.05 V from that of the stack with no layer, for an unknown cause. So the zero of these shifts is unsure by about that much, and those from the blank were mostly more negative than the measured ones. This layer's mean shift is negative from the blank and positive from the stack with no layer, so the calculation doesn't show which way it moves a threshold.", "threshold_shift_of_all_cells_V": {"mean": -0.155, "standard_error": 0.06, "cells": 128, "mean_from_the_stack_with_no_layer": 0.11}, "r2SCAN": {"vacuum_step_hafnia_less_silica_eV": -0.937, "slab_gap_eV": 2.672, "highest_filled_state_shares": {"O": 0.96, "Si": 0.0, "Hf": 0.04, "Pa": 0.0, "Nb": 0.0}, "lowest_empty_state_shares": {"O": 0.09, "Si": 0.0, "Hf": 0.0, "Pa": 0.89, "Nb": 0.01}, "threshold_shift_V": -0.681, "largest_force_left_eV_per_angstrom": 0.104, "dopants": {"Nb": {"effective_coordination_number": 4.74, "oxygen_bond_angstrom": 1.929, "share_of_its_oxygens_on_Si": 0.0, "share_of_its_oxygens_on_Hf": 0.55}, "Pa": {"effective_coordination_number": 5.17, "oxygen_bond_angstrom": 2.164, "share_of_its_oxygens_on_Si": 0.15, "share_of_its_oxygens_on_Hf": 0.48}}, "Si_O_Si_bridges": 45, "oxygens_on_one_Si": 6, "O_O_bonds": 0}, "structure_from_the_learned_potentials": {"cell_angstrom": [10.5, 10.5, 30.0], "elements": "O O O O Si O Si O O O O O Si O O Si Si Si O Si Si O O O Si O Si O O Si O O O Si O O O O O Si Si O O Si O O O O O Si Si O O O O O O Si Si O Si O O O Si Si O O Si O O Si O O Hf Hf O O O O O O O O O Hf Hf O Hf O Hf Hf Hf Hf O O Hf O Hf O O O O O O O O Hf Hf O Hf Hf Hf O O O Hf O O O O O O Hf O Hf O O O O O O Hf Hf O O O Hf O O O O Hf Hf O O O O O O Pa O O O O O O Pa O Pa O O O O O Pa Pa Nb Pa O Nb O", "tags": "1011000011011110101110010000111011011111000100010111010000001110010100101121121211222112121112222122121112122222112222212112111112122121111222121111111111111111111111111111", "positions_angstrom": [[5.413, 6.923, 10.606], [8.443, 6.073, 7.904], [6.427, 10.388, 15.786], [5.278, 1.141, 9.269], [9.724, 2.888, 8.386], [2.887, 0.908, 8.09], [4.263, 3.494, 7.058], [10.034, 6.24, 5.895], [0.809, 9.246, 10.165], [10.204, 10.006, 12.42], [4.219, 4.968, 6.391], [8.864, 6.105, 10.645], [3.761, 1.678, 9.185], [3.59, 8.655, 10.08], [9.655, 5.817, 13.209], [7.697, 0.242, 5.916], [9.113, 9.989, 13.63], [8.454, 5.959, 6.271], [6.921, 1.852, 11.121], [0.707, 6.415, 13.208], [3.258, 5.232, 12.178], [3.634, 6.554, 8.253], [2.22, 6.694, 6.089], [8.548, 3.784, 11.904], [1.938, 1.7, 7.004], [7.77, 4.581, 5.681], [6.352, 8.117, 6.175], [4.83, 7.526, 6.031], [7.014, 5.912, 12.514], [6.093, 0.592, 10.551], [7.495, 4.137, 9.598], [3.028, 2.708, 6.302], [8.918, 8.757, 9.013], [8.679, 5.26, 9.27], [8.655, 2.882, 7.198], [9.113, 2.098, 9.705], [10.202, 10.412, 18.924], [3.093, 5.888, 10.672], [3.794, 3.764, 12.533], [8.015, 2.927, 10.613], [7.491, 9.409, 8.559], [9.236, 10.458, 5.472], [0.541, 7.594, 7.989], [0.881, 9.146, 11.779], [6.641, 9.567, 5.443], [3.904, 3.24, 8.65], [10.012, 4.357, 9.02], [6.918, 9.849, 9.99], [6.643, 8.289, 7.758], [3.938, 7.025, 9.839], [5.712, 6.882, 12.25], [2.382, 9.659, 12.173], [7.672, 0.173, 7.55], [1.079, 6.968, 14.695], [0.144, 10.117, 7.757], [0.609, 8.67, 5.588], [5.844, 3.1, 6.887], [0.024, 8.908, 8.837], [0.727, 7.261, 6.389], [7.322, 1.73, 5.363], [8.497, 5.416, 12.1], [5.184, 1.523, 13.869], [1.332, 9.766, 16.276], [1.306, 0.767, 5.832], [0.179, 10.134, 6.126], [3.487, 10.004, 11.05], [0.671, 2.4, 7.805], [0.752, 7.591, 12.127], [3.73, 6.478, 6.655], [7.495, 7.1, 5.629], [3.069, 1.005, 10.51], [7.357, 3.101, 6.27], [4.985, 0.186, 19.058], [2.422, 3.523, 18.792], [7.327, 7.076, 24.208], [0.949, 3.512, 20.527], [4.009, 1.355, 16.97], [8.474, 1.827, 24.636], [9.262, 8.758, 17.058], [8.801, 3.578, 22.823], [7.465, 10.158, 18.619], [10.141, 8.828, 20.966], [3.224, 5.323, 24.634], [0.827, 3.574, 22.631], [0.788, 8.826, 24.589], [0.934, 0.199, 20.516], [5.852, 10.076, 13.876], [8.476, 8.825, 24.637], [6.319, 3.541, 20.458], [6.075, 3.579, 22.624], [3.541, 9.028, 19.311], [3.634, 1.827, 19.28], [1.158, 7.123, 20.575], [7.327, 3.577, 24.21], [3.23, 8.83, 24.633], [6.034, 8.828, 24.578], [4.666, 8.829, 23.103], [0.885, 2.219, 16.979], [9.918, 8.827, 23.114], [3.229, 1.827, 24.632], [7.254, 1.833, 20.128], [3.546, 3.577, 22.816], [10.465, 5.308, 16.651], [5.309, 6.303, 18.682], [2.129, 5.229, 20.724], [3.55, 7.077, 22.823], [4.897, 5.316, 20.965], [4.666, 1.829, 23.103], [7.33, 0.075, 24.21], [0.785, 1.828, 24.591], [9.918, 1.828, 23.115], [2.08, 3.575, 24.213], [6.434, 0.016, 20.484], [2.401, 0.186, 18.907], [8.799, 7.08, 22.818], [6.029, 5.328, 24.58], [2.08, 7.077, 24.214], [6.076, 7.075, 22.622], [0.828, 7.08, 22.63], [10.324, 7.046, 19.047], [3.549, 0.08, 22.816], [7.497, 4.191, 18.473], [7.474, 8.743, 20.71], [2.084, 0.076, 24.215], [7.652, 10.408, 13.138], [6.341, 6.95, 20.418], [2.208, 3.808, 15.445], [10.218, 1.86, 21.02], [2.211, 1.878, 20.72], [0.782, 5.331, 24.582], [4.968, 3.504, 18.876], [8.472, 5.33, 24.633], [4.663, 5.326, 23.105], [3.59, 5.271, 19.289], [6.034, 1.83, 24.577], [4.95, 8.705, 20.794], [10.148, 5.31, 21.035], [9.025, 5.367, 19.347], [7.492, 5.256, 20.768], [8.802, 0.077, 22.824], [0.828, 0.076, 22.634], [6.077, 0.076, 22.624], [8.935, 8.723, 19.233], [9.914, 5.33, 23.109], [10.431, 3.976, 18.826], [7.886, 5.826, 15.818], [2.817, 7.153, 19.354], [6.06, 3.011, 16.171], [3.551, 8.684, 17.26], [8.472, 1.781, 17.055], [3.961, 2.93, 14.641], [5.018, 10.406, 11.633], [2.624, 1.158, 14.676], [4.855, 1.912, 20.974], [7.803, 6.993, 18.855], [5.58, 7.209, 16.15], [2.121, 8.994, 20.781], [6.53, 1.22, 17.34], [9.076, 8.464, 14.251], [9.549, 7.095, 15.779], [5.908, 8.245, 13.033], [2.771, 5.589, 17.299], [4.305, 6.287, 12.923], [3.98, 9.29, 14.788], [9.645, 0.491, 14.77], [10.119, 0.492, 16.815], [3.706, 7.097, 15.788], [1.318, 4.077, 17.123], [6.274, 5.042, 16.951], [1.763, 5.281, 12.813], [3.043, 10.455, 16.005], [4.621, 5.017, 15.433]]}, "structure_after_r2SCAN": {"cell_angstrom": [10.5, 10.5, 30.0], "elements": "O O O O Si O Si O O O O O Si O O Si Si Si O Si Si O O O Si O Si O O Si O O O Si O O O O O Si Si O O Si O O O O O Si Si O O O O O O Si Si O Si O O O Si Si O O Si O O Si O O Hf Hf O O O O O O O O O Hf Hf O Hf O Hf Hf Hf Hf O O Hf O Hf O O O O O O O O Hf Hf O Hf Hf Hf O O O Hf O O O O O O Hf O Hf O O O O O O Hf Hf O O O Hf O O O O Hf Hf O O O O O O Pa O O O O O O Pa O Pa O O O O O Pa Pa Nb Pa O Nb O", "tags": "1011000011011110101110010000111011011111000100010111010000001110010100101121121211222112121112222122121112122222112222212112111112122121111222121111111111111111111111111111", "positions_angstrom": [[5.333, 6.914, 10.582], [8.443, 6.073, 7.904], [6.22, 10.387, 15.698], [5.246, 1.095, 9.264], [9.724, 2.888, 8.386], [2.887, 0.908, 8.09], [4.263, 3.494, 7.058], [10.034, 6.24, 5.895], [0.818, 9.298, 10.136], [10.102, 10.043, 12.328], [4.219, 4.968, 6.391], [8.79, 6.097, 10.631], [3.751, 1.68, 9.188], [3.52, 8.667, 10.032], [9.528, 5.844, 13.177], [7.697, 0.242, 5.916], [8.919, 9.978, 13.454], [8.454, 5.959, 6.271], [6.868, 1.845, 11.084], [0.576, 6.432, 13.115], [3.131, 5.24, 12.089], [3.634, 6.554, 8.253], [2.22, 6.694, 6.089], [8.493, 3.766, 11.876], [1.938, 1.7, 7.004], [7.77, 4.581, 5.681], [6.352, 8.117, 6.175], [4.83, 7.526, 6.031], [6.885, 5.828, 12.462], [6.062, 0.551, 10.555], [7.479, 4.114, 9.558], [3.028, 2.708, 6.302], [8.919, 8.756, 9.016], [8.662, 5.243, 9.256], [8.655, 2.882, 7.198], [9.102, 2.091, 9.696], [9.707, 10.317, 18.699], [2.978, 5.922, 10.609], [3.663, 3.773, 12.44], [7.977, 2.902, 10.58], [7.491, 9.409, 8.559], [9.236, 10.458, 5.472], [0.541, 7.594, 7.989], [0.806, 9.18, 11.742], [6.641, 9.567, 5.443], [3.904, 3.24, 8.65], [10.012, 4.357, 9.02], [6.904, 9.826, 9.987], [6.643, 8.289, 7.758], [3.872, 7.045, 9.815], [5.61, 6.84, 12.217], [2.315, 9.653, 12.145], [7.672, 0.173, 7.55], [0.967, 6.984, 14.601], [0.144, 10.117, 7.757], [0.609, 8.67, 5.588], [5.844, 3.1, 6.887], [0.024, 8.908, 8.837], [0.727, 7.261, 6.389], [7.322, 1.73, 5.363], [8.39, 5.391, 12.06], [4.967, 1.427, 13.732], [0.933, 9.752, 15.891], [1.306, 0.767, 5.832], [0.179, 10.134, 6.126], [3.412, 10.007, 11.008], [0.671, 2.4, 7.805], [0.633, 7.617, 12.048], [3.73, 6.478, 6.655], [7.495, 7.1, 5.629], [3.03, 1.032, 10.51], [7.357, 3.101, 6.27], [4.482, 0.098, 18.77], [1.944, 3.436, 18.538], [6.8, 6.973, 23.936], [0.435, 3.425, 20.246], [3.642, 1.303, 16.654], [7.948, 1.723, 24.363], [8.846, 8.734, 16.849], [8.274, 3.474, 22.55], [6.973, 10.043, 18.426], [9.64, 8.688, 20.688], [2.698, 5.219, 24.361], [0.3, 3.47, 22.358], [0.261, 8.722, 24.316], [0.443, 0.12, 20.259], [5.684, 10.016, 13.821], [7.95, 8.721, 24.364], [5.79, 3.463, 20.205], [5.549, 3.475, 22.351], [3.029, 8.951, 19.019], [3.139, 1.745, 19.031], [0.655, 7.039, 20.298], [6.801, 3.473, 23.937], [2.704, 8.726, 24.36], [5.508, 8.724, 24.305], [4.14, 8.725, 22.83], [0.509, 2.104, 16.743], [9.392, 8.723, 22.841], [2.703, 1.723, 24.36], [6.638, 1.733, 19.653], [3.02, 3.473, 22.543], [10.114, 5.148, 16.188], [4.836, 6.192, 18.445], [1.619, 5.141, 20.459], [3.024, 6.974, 22.55], [4.391, 5.21, 20.702], [4.14, 1.725, 22.83], [6.803, -0.028, 23.937], [0.259, 1.724, 24.318], [9.391, 1.724, 22.842], [1.553, 3.472, 23.94], [5.896, -0.142, 20.224], [1.899, 0.116, 18.606], [8.273, 6.976, 22.545], [5.503, 5.224, 24.308], [1.553, 6.973, 23.941], [5.55, 6.972, 22.349], [0.302, 6.976, 22.357], [9.855, 6.938, 18.699], [3.023, -0.024, 22.544], [7.027, 4.114, 18.206], [6.976, 8.62, 20.489], [1.558, -0.027, 23.942], [7.449, 10.323, 12.926], [5.852, 6.843, 20.183], [1.934, 3.663, 15.246], [9.701, 1.778, 20.731], [1.704, 1.792, 20.45], [0.256, 5.227, 24.309], [4.473, 3.414, 18.624], [7.946, 5.226, 24.36], [4.137, 5.223, 22.832], [3.08, 5.184, 19.037], [5.507, 1.726, 24.304], [4.454, 8.633, 20.499], [9.637, 5.221, 20.756], [8.544, 5.279, 19.084], [6.989, 5.152, 20.515], [8.276, -0.027, 22.551], [0.302, -0.028, 22.361], [5.551, -0.028, 22.351], [8.426, 8.641, 18.984], [9.387, 5.226, 22.836], [9.973, 3.954, 18.514], [7.612, 5.972, 15.746], [2.33, 7.069, 19.111], [5.65, 3.048, 15.988], [3.026, 8.582, 16.973], [8.099, 1.71, 16.918], [3.762, 2.839, 14.495], [4.953, 10.341, 11.582], [2.372, 1.115, 14.363], [4.347, 1.809, 20.714], [7.304, 6.892, 18.603], [5.156, 7.172, 16.021], [1.623, 8.917, 20.494], [6.163, 1.267, 17.254], [8.968, 8.465, 14.106], [9.337, 7.087, 15.67], [5.839, 8.169, 13.032], [2.298, 5.523, 17.057], [4.166, 6.293, 12.858], [3.733, 9.239, 14.593], [9.297, 0.572, 14.577], [9.74, 0.421, 16.606], [3.289, 7.012, 15.529], [0.933, 3.971, 16.813], [5.908, 5.126, 16.738], [1.636, 5.305, 12.727], [2.68, 10.4, 15.696], [4.219, 5.014, 15.292]]}, "run_times": ["melt and quench of 2 cells with the learned potential PET-MAD, 64 runs (172 atoms): 2,257 to 5,533 s each on 4 vCPUs (AMD EPYC, Intel Xeon).", "r²SCAN relaxation, 128 runs (172 atoms): 308 to 2,374 s each on 16 vCPUs (AMD EPYC, Intel Xeon).", "HSE06 single point, 4 runs (172 atoms): 555 to 691 s each on 16 vCPUs (AMD EPYC)."]}